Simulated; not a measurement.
{"formula": "BaSr5As4", "space_group": "C2/m", "property": "spin–orbit splittings at the band edges", "method": {"name": "r²SCAN with spin–orbit coupling", "program": "dft", "known_error": "In our tests on 11 semiconductors with no atom heavier than tellurium, r²SCAN's split-off energies were typically 5% under the measured ones (in Carrier and Wei, arXiv:cond-mat/0403409), while its gaps are usually too narrow, and its spin splittings have had only one test against measurement (Sakano et al., arXiv:1205.3005)."}, "notes": ["The bands, and so the gap, were made self-consistent with spin–orbit coupling, with no atom moved.", "The crystal has an inversion, which with time reversal keeps every level twofold, so no band's spins are split.", "Coordinates of k are in the reciprocal axes of the conventional cell."], "caution": "The crystal's structure or ground state is in some doubt; see the notes after the results.", "structure": {"cell": {"a": 16.491, "b": 5.185, "c": 7.784, "beta": 90.04}, "sites": [["Ba", "2a", 0, 0, 0], ["Sr", "2c", 0, 0, 0.5], ["Sr", "4i", 0.3397, 0, -0.0129], ["Sr", "4i", 0.3404, 0, 0.5194], ["As", "4i", 0.1896, 0, 0.2497], ["As", "4i", 0.4771, 0, 0.256]], "relaxed_in": "r²SCAN+rVV10", "starting_structure": "a calculated one from the Alexandria database"}, "values": {"r²SCAN_gap_without_the_coupling_eV": 0.22, "r²SCAN_gap_with_the_coupling_eV": 0.22, "valence_top_at": "zone-boundary point k = (1, 0, 0)", "conduction_bottom_at": "near k = (0.99, 0.36, 0)", "valence_spin_splitting_meV": 0, "valence_spin_splitting_coefficient_α_eV_Å": 0, "conduction_spin_splitting_meV": 0, "conduction_spin_splitting_coefficient_α_eV_Å": 0}, "ground_state": {"method": "r²SCAN+rVV10", "program": "dft", "energy_above_hull_meV_per_atom": 74, "magnetic_order": "none"}, "notes_on_the_results": {"notes": ["Without the coupling, neither edge is a threefold level that lies clear of the other bands, so no split-off energy is given.", "The remaining notes are on the crystal's structure and ground state.", "In r²SCAN+rVV10, a gap as narrow as this crystal's is often half the real one, or less."]}, "run_times": {"this_property": ["r²SCAN single point, 2 runs (10 atoms): 8 s (24 k-points) and 18 s (128 k-points) on 4 vCPUs (AMD EPYC).", "r²SCAN single point with band energies (10 atoms, 72 k-points, bands at 113 k-points): 15 s on 16 vCPUs (AMD EPYC).", "r²SCAN single point with band energies (10 atoms, 72 k-points, bands at 26 k-points): 17 s on 4 vCPUs (AMD EPYC).", "r²SCAN+SOC single point with band energies (10 atoms, 48 k-points, with a search for the band edges over many further k-points): 29 s on 16 vCPUs (AMD EPYC).", "Together these used 15 vCPU-minutes."]}}